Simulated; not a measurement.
{"formula": "HfRu4Sn3", "space_group": "I4/mmm", "property": "Mössbauer parameters", "of": {"nucleus": "99Ru"}, "method": {"name": "r²SCAN", "program": "dft", "known_error": "In our tests its isomer shifts missed 11 measured ones by 0.06 mm/s on average, of a range of 1.9."}, "notes": ["The parameters are for atoms at rest. Velocities are for the γ ray of 89.4 keV. The coupling is eQVzz, for the excited level's tabulated quadrupole moment Q of +231 mb (Stone, IAEA, INDC(NDS)-0833, 2021).", "The isomer shift is against Ru metal, from the density at the nucleus by a straight line that is fitted to the measured shifts of 11 sites. Four of those are complex ions, which we calculated in salts of our own choice. We haven't compared this nucleus's calculated couplings with measured ones.", "Spin–orbit coupling is left out, which can move the gradients at and beside Hf and Sn. In our tests it moved some heavy elements' by next to nothing, and Bi's in Bi₂Se₃ by over half."], "structure": {"cell": {"a": 4.528, "c": 12.805}, "sites": [["Hf", "2a", 0, 0, 0], ["Ru", "8g", 0, 0.5, 0.1265], ["Sn", "2b", 0, 0, 0.5], ["Sn", "4e", 0, 0, 0.2484]], "relaxed_in": "r²SCAN", "starting_structure": "a calculated one from the Alexandria database"}, "values": {"sites": {"Ru": {"isomer_shift_mm_per_s": -0.66, "quadrupole_coupling_mm_per_s": 0.05, "Vzz_1e21_V_per_m2": 0.68, "asymmetry": 0.53, "Vzz_axis": "at right angles to c"}}}, "ground_state": {"method": "r²SCAN", "program": "dft", "energy_above_hull_meV_per_atom": 41, "magnetic_order": "none"}, "notes_on_the_results": {"notes": ["By Löwdin's projections, Ru's d orbitals hold 7.62 electrons, and dxy + dx²−y² − (dxz + dyz)/2 − dz² is +0.03, with z along the axis of Vzz. These counts move charge from anions to cations, so they compare only between sites with like neighbours, and to about 0.03 electron. A positive imbalance makes Vzz more positive, but uneven p orbitals, which aren't counted, often outweigh it."]}, "run_times": {"this_property": ["r²SCAN single point with electric field gradients (8 atoms, 3,087 k-points): 15 s on 16 vCPUs (AMD EPYC).", "r²SCAN single point with electric field gradients (8 atoms, 1,600 k-points): 25 s on 4 vCPUs (AMD EPYC).", "r²SCAN single point (8 atoms, 800 k-points): 23 s on 4 vCPUs (AMD EPYC).", "Together these used 7.2 vCPU-minutes."]}}